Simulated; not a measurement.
{"formula": "BaSn2O3", "space_group": "C2/c", "property": "effective masses", "method": {"name": "r²SCAN without spin–orbit coupling or phonons, as the bare bands' conductivity masses, averaged over each edge's carriers at 300 K", "program": "The DFT code and BoltzTraP2 26.3.1", "known_error": "In our tests against HSE06 with spin–orbit coupling, r²SCAN's mean masses were 8% off for the electrons of 12 semiconductors and 13% off for the holes of nine, which were mostly too light."}, "notes": ["A carrier's mass is the harmonic mean over directions.", "The distance to the next band is the least at one k-point, among the states within 0.1 eV of the edge.", "Coordinates of k are in the reciprocal axes of the conventional cell.", "The remaining notes are on the crystal's structure and ground state.", "The gap in r²SCAN is typically 20 to 30% too narrow, by our tests."], "values": {"electron_mass_mₑ": 0.65, "electron_masses_by_direction_mₑ": {"along b": 0.38, "at 2° from a": 0.53, "at 2° from the normal to the ab plane": 11}, "electron_density_of_states_mass_mₑ": 2.6, "effective_density_of_conduction_states_at_300_K_per_cm3": 1e+20, "conduction_bottom_at": "zone-boundary point k = (0.5, 0.5, −0.5)", "distance_to_the_next_conduction_band_eV": 0.8, "hole_mass_mₑ": 0.76, "hole_masses_by_direction_mₑ": {"at 7° from c": 0.32, "along b": 2.1, "at 7° from the normal to the bc plane": 2.7}, "hole_density_of_states_mass_mₑ": 1.9, "effective_density_of_valence_states_at_300_K_per_cm3": 6.5e+19, "valence_top_at": "near k = (0.16, 0.05, 0.02)", "distance_to_the_next_valence_band_eV": 1.14}, "structure": {"cell": {"a": 5.691, "b": 10.82, "c": 8.151, "beta": 90.76}, "sites": [["Ba", "4e", 0, 0.0126, 0.25], ["Sn", "8f", 0.0064, 0.3239, 0.5066], ["O", "4e", 0, 0.6282, 0.25], ["O", "8f", 0.1342, 0.1419, 0.5191]], "relaxed_in": "r²SCAN", "starting_structure": "a calculated one from the Open Quantum Materials Database"}, "ground_state": {"method": "r²SCAN", "program": "dft", "energy_above_hull_meV_per_atom": 83, "magnetic_order": "none"}, "run_times": {"this_property": ["r²SCAN single point with band energies, 6 runs (12 atoms, 45 k-points): from 12 s (bands at 149 k-points) to 28 s (bands at 320 k-points) on 16 vCPUs, summing to 1.9 min.", "r²SCAN single point with band energies (12 atoms, 45 k-points, bands at 2 k-points): 6 s on 4 vCPUs (AMD EPYC).", "BoltzTraP2, band interpolation and Boltzmann transport (12 atoms, 2 bands, 722 irreducible k-points): 26 s on 4 vCPUs (AMD EPYC).", "Together these used 33 vCPU-minutes."]}}